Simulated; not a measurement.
{"material": "amorphous SiO₂/largely crystalline HfO₂ with an oxide layer of 50% Ag and 50% Mg", "family": "dipole layers between amorphous silica and largely crystalline hafnia", "design": {"dopant": "Mg", "codopant": "Ag", "share": 50}, "added_cations_1e14_per_cm2": {"Ag": 3.63, "Mg": 3.63}, "method": "Learned potentials made this structure. NEP89 quenched the two films, and PET-MAD relaxed them, and then, with every mass set to 25 u, melted the middle of the stack at 5000 K, held it at 3200 K for 4.5 ps, cooled it to 1400 K in 9 ps and then to 100 K, and relaxed it. r²SCAN at 500 eV (PAW, Γ point, dipole correction) then relaxed it for up to 12 steps, towards 0.12 eV/Å. Atoms tagged 0 stayed where the potentials put them, and those tagged 2 moved as one body. The undoped stacks' and crystalline oxides' values were calculated beforehand in the DFT code, with the same PAW files. A threshold shift is the vacuum step of a blank, which is the same stack with a layer of HfO₂, less this stack's.", "check_against_measurements": "This method missed its check: for six elements, differences between mean shifts were 0.32 V off, where 0.25 was allowed and predicting no change gives 0.44. That supports a large change's direction, and not its size. The other quantities are unchecked. No measured shift was compared for Ag.", "limits": "There is no silicon channel, gate metal or fixed charge, and the layer was put at the interface by hand. The potentials have no explicit long-range electrostatics. PET-MAD's energies favour large dipoles more than r²SCAN's do, so it probably exaggerates differences between layers. The slab's free faces can set its gap. The melt's height is fixed by an assumed volume for each oxide, which the added thickness mostly repeats.", "note": "This is one small glass. Its step scatters from glass to glass by 0.6 to 1.2 V, depending on the layer, so only the mean of many is a prediction. A state's shares are as the DFT code divides it among the atoms, and another division would give other shares.", "zero_of_the_shifts": "The blank only adds HfO₂ to HfO₂, which should shift nothing, yet its vacuum step lies 0.26 ± 0.05 V from that of the stack with no layer, for an unknown cause. So the zero of these shifts is unsure by about that much, and those from the blank were mostly more negative than the measured ones.", "threshold_shift_of_all_cells_V": {"mean": -0.776, "standard_error": 0.081, "cells": 123, "mean_from_the_stack_with_no_layer": -0.506}, "r2SCAN": {"vacuum_step_hafnia_less_silica_eV": 0.201, "slab_gap_eV": 2.621, "highest_filled_state_shares": {"O": 0.57, "Si": 0.0, "Hf": 0.03, "Mg": 0.01, "Ag": 0.39}, "lowest_empty_state_shares": {"O": 0.48, "Si": 0.09, "Hf": 0.02, "Mg": 0.0, "Ag": 0.41}, "threshold_shift_V": -1.819, "largest_force_left_eV_per_angstrom": 0.492, "dopants": {"Ag": {"effective_coordination_number": 3.35, "oxygen_bond_angstrom": 2.364, "share_of_its_oxygens_on_Si": 0.55, "share_of_its_oxygens_on_Hf": 0.64}, "Mg": {"effective_coordination_number": 4.43, "oxygen_bond_angstrom": 2.012, "share_of_its_oxygens_on_Si": 0.06, "share_of_its_oxygens_on_Hf": 1.0}}, "Si_O_Si_bridges": 43, "oxygens_on_one_Si": 10, "O_O_bonds": 0}, "structure_from_the_learned_potentials": {"cell_angstrom": [10.5, 10.5, 28.0], "elements": "O O O O Si O Si O O O O O Si O O Si Si Si O Si Si O O O Si O Si O O Si O O O Si O O O O O Si Si O O Si O O O O O Si Si O O O O O O Si Si O Si O O O Si Si O O Si O O Si O O Hf Hf O O O O O O O O O Hf Hf O Hf O Hf Hf Hf Hf O O Hf O Hf O O O O O O O O Hf Hf O Hf Hf Hf O O O Hf O O O O O O Hf O Hf O O O O O O Hf Hf O O O Hf O O O O Hf Hf O Mg Mg O O O Ag Mg O Ag Ag O Mg Ag", "tags": "10110000110111101011100100001110110111110001000101110100000011100101001011211212112221121211122221221211121222221122222121121111121221211112221211111111111111", "positions_angstrom": [[4.529, 7.615, 10.162], [8.443, 6.073, 7.679], [1.624, 7.383, 14.628], [6.079, 0.739, 11.827], [9.724, 2.888, 8.161], [2.887, 0.908, 7.865], [4.263, 3.494, 6.833], [10.034, 6.24, 5.669], [0.519, 9.772, 9.941], [5.345, 0.542, 14.627], [4.219, 4.968, 6.166], [9.531, 6.527, 10.137], [3.569, 1.8, 9.071], [5.281, 5.073, 9.608], [0.85, 6.043, 11.933], [7.697, 0.242, 5.69], [2.102, 2.148, 11.846], [8.454, 5.959, 6.046], [9.288, 10.411, 11.755], [2.275, 5.329, 11.841], [0.85, 8.643, 15.314], [3.634, 6.554, 8.028], [2.22, 6.694, 5.863], [0.618, 1.603, 11.516], [1.938, 1.7, 6.779], [7.77, 4.581, 5.456], [6.352, 8.117, 5.95], [4.83, 7.526, 5.806], [7.737, 4.688, 9.849], [6.131, 0.944, 10.245], [6.18, 4.249, 11.978], [3.028, 2.708, 6.077], [8.9, 8.741, 8.776], [8.896, 5.478, 9.102], [8.655, 2.882, 6.973], [9.538, 1.666, 9.422], [3.215, 6.186, 12.845], [2.167, 3.735, 12.329], [4.701, 0.733, 9.493], [10.206, 0.646, 10.572], [7.491, 9.409, 8.333], [9.236, 10.458, 5.247], [0.541, 7.594, 7.764], [9.29, 9.254, 12.968], [6.641, 9.567, 5.218], [3.904, 3.24, 8.425], [10.012, 4.357, 8.795], [6.939, 10.159, 9.664], [6.643, 8.289, 7.533], [4.103, 6.189, 9.572], [6.338, 4.118, 10.379], [3.946, 8.476, 14.167], [7.672, 0.173, 7.324], [9.375, 7.778, 12.354], [0.144, 10.117, 7.532], [0.609, 8.67, 5.363], [5.844, 3.1, 6.662], [0.024, 8.908, 8.612], [0.727, 7.261, 6.164], [7.322, 1.73, 5.138], [9.794, 6.354, 11.74], [2.773, 2.147, 10.387], [2.849, 5.47, 10.344], [1.306, 0.767, 5.606], [0.179, 10.134, 5.901], [3.166, 7.007, 14.279], [0.671, 2.4, 7.579], [9.0, 5.144, 12.414], [3.73, 6.478, 6.43], [7.495, 7.1, 5.404], [6.41, 2.525, 9.943], [7.357, 3.101, 6.044], [5.115, 7.312, 17.2], [5.094, 3.697, 17.133], [7.353, 7.2, 22.434], [0.848, 3.585, 18.604], [4.872, 1.986, 19.21], [8.501, 1.951, 22.862], [7.84, 3.556, 17.14], [8.827, 3.702, 21.049], [7.561, 0.246, 17.06], [4.982, 8.946, 19.27], [3.251, 5.447, 22.859], [0.854, 3.698, 20.856], [0.814, 8.95, 22.814], [8.83, 9.15, 17.512], [8.821, 1.891, 17.601], [8.502, 8.949, 22.862], [6.432, 3.728, 18.705], [6.102, 3.703, 20.849], [3.444, 0.19, 14.534], [3.751, 2.112, 17.545], [0.952, 7.434, 18.674], [7.354, 3.701, 22.435], [3.257, 8.954, 22.858], [6.061, 8.952, 22.803], [4.693, 8.953, 21.328], [2.643, 4.012, 17.819], [9.945, 8.951, 21.34], [3.256, 1.951, 22.858], [4.531, 0.2, 17.292], [3.573, 3.701, 21.041], [4.9, 5.47, 19.184], [2.811, 1.137, 12.885], [10.009, 8.879, 19.164], [3.577, 7.201, 21.049], [7.878, 7.451, 17.03], [4.692, 1.953, 21.328], [7.356, 0.199, 22.435], [0.812, 1.952, 22.816], [9.944, 1.952, 21.341], [2.106, 3.699, 22.439], [6.92, 0.741, 13.592], [7.354, 1.889, 19.026], [8.826, 7.204, 21.044], [6.056, 5.452, 22.806], [2.106, 7.201, 22.439], [6.103, 7.199, 20.847], [0.855, 7.204, 20.855], [2.496, 6.796, 17.632], [3.576, 0.204, 21.042], [1.921, 9.841, 15.647], [1.97, 1.597, 18.24], [2.111, 0.2, 22.44], [10.141, 0.269, 17.156], [6.425, 7.292, 18.735], [10.052, 2.044, 19.246], [7.814, 2.436, 13.908], [0.098, 5.448, 18.992], [0.809, 5.455, 22.807], [3.792, 5.893, 15.266], [8.499, 5.454, 22.858], [4.69, 5.45, 21.33], [3.978, 5.544, 17.36], [6.06, 1.954, 22.802], [2.868, 1.813, 15.591], [7.396, 5.51, 18.705], [7.549, 4.337, 13.443], [2.061, 9.054, 18.756], [8.829, 0.201, 21.049], [0.855, 0.2, 20.859], [6.104, 0.2, 20.849], [6.13, 0.18, 18.687], [9.94, 5.454, 21.334], [0.015, 2.98, 16.866], [8.05, 5.477, 16.782], [3.705, 8.779, 17.818], [7.88, 9.506, 13.724], [10.427, 9.356, 14.131], [7.431, 9.073, 18.986], [3.082, 3.841, 14.783], [0.886, 0.091, 18.921], [0.066, 8.097, 16.628], [3.494, 9.174, 8.966], [4.793, 8.363, 12.137], [7.325, 5.493, 14.927], [1.096, 1.31, 16.41], [6.372, 7.615, 15.095]]}, "structure_after_r2SCAN": {"cell_angstrom": [10.5, 10.5, 28.0], "elements": "O O O O Si O Si O O O O O Si O O Si Si Si O Si Si O O O Si O Si O O Si O O O Si O O O O O Si Si O O Si O O O O O Si Si O O O O O O Si Si O Si O O O Si Si O O Si O O Si O O Hf Hf O O O O O O O O O Hf Hf O Hf O Hf Hf Hf Hf O O Hf O Hf O O O O O O O O Hf Hf O Hf Hf Hf O O O Hf O O O O O O Hf O Hf O O O O O O Hf Hf O O O Hf O O O O Hf Hf O Mg Mg O O O Ag Mg O Ag Ag O Mg Ag", "tags": "10110000110111101011100100001110110111110001000101110100000011100101001011211212112221121211122221221211121222221122222121121111121221211112221211111111111111", "positions_angstrom": [[4.503, 7.556, 10.21], [8.443, 6.073, 7.679], [1.156, 7.509, 14.241], [6.284, 0.754, 11.94], [9.724, 2.888, 8.161], [2.887, 0.908, 7.865], [4.263, 3.494, 6.833], [10.034, 6.24, 5.669], [0.486, 9.808, 9.929], [4.903, 0.678, 14.229], [4.219, 4.968, 6.166], [9.161, 6.554, 10.151], [3.477, 1.825, 9.105], [5.256, 5.058, 9.628], [0.645, 6.155, 11.615], [7.697, 0.242, 5.69], [1.884, 2.253, 11.729], [8.454, 5.959, 6.046], [9.053, 10.443, 11.518], [2.051, 5.42, 11.598], [0.49, 8.806, 14.978], [3.634, 6.554, 8.028], [2.22, 6.694, 5.863], [0.379, 1.683, 11.508], [1.938, 1.7, 6.779], [7.77, 4.581, 5.456], [6.352, 8.117, 5.95], [4.83, 7.526, 5.806], [7.697, 4.486, 9.731], [6.062, 0.912, 10.375], [6.171, 4.206, 11.965], [3.028, 2.708, 6.077], [8.898, 8.77, 8.779], [8.817, 5.414, 9.093], [8.655, 2.882, 6.973], [9.466, 1.67, 9.328], [2.95, 6.422, 12.487], [1.943, 3.862, 12.168], [4.509, 0.769, 9.791], [10.103, 0.675, 10.497], [7.491, 9.409, 8.333], [9.236, 10.458, 5.247], [0.541, 7.594, 7.764], [9.101, 9.428, 12.806], [6.641, 9.567, 5.218], [3.904, 3.24, 8.425], [10.012, 4.357, 8.795], [6.766, 10.141, 9.597], [6.643, 8.289, 7.533], [4.074, 6.165, 9.564], [6.289, 4.049, 10.363], [3.481, 8.715, 13.824], [7.672, 0.173, 7.324], [9.201, 7.888, 12.335], [0.144, 10.117, 7.532], [0.609, 8.67, 5.363], [5.844, 3.1, 6.662], [0.024, 8.908, 8.612], [0.727, 7.261, 6.164], [7.322, 1.73, 5.138], [9.578, 6.448, 11.724], [2.431, 2.254, 10.208], [2.744, 5.418, 10.149], [1.306, 0.767, 5.606], [0.179, 10.134, 5.901], [2.731, 7.255, 13.881], [0.671, 2.4, 7.579], [8.922, 5.201, 12.49], [3.73, 6.478, 6.43], [7.495, 7.1, 5.404], [6.297, 2.467, 9.932], [7.357, 3.101, 6.044], [4.276, 7.748, 16.743], [4.218, 4.122, 16.602], [6.401, 7.676, 21.86], [-0.11, 4.066, 18.062], [3.939, 2.412, 18.659], [7.549, 2.427, 22.288], [7.0, 4.106, 16.693], [7.875, 4.178, 20.475], [6.793, 0.671, 16.106], [4.085, 9.438, 18.692], [2.298, 5.923, 22.285], [-0.099, 4.174, 20.282], [-0.138, 9.426, 22.24], [8.051, 9.605, 16.804], [7.925, 2.377, 16.869], [7.55, 9.425, 22.288], [5.562, 4.202, 18.174], [5.149, 4.179, 20.275], [3.04, 0.428, 14.539], [2.78, 2.645, 17.053], [0.064, 7.913, 18.169], [6.401, 4.177, 21.861], [2.304, 9.43, 22.284], [5.108, 9.428, 22.229], [3.74, 9.429, 20.755], [1.72, 4.487, 17.298], [8.992, 9.427, 20.766], [2.303, 2.427, 22.284], [3.673, 0.712, 16.64], [2.62, 4.177, 20.467], [4.034, 5.856, 18.657], [2.668, 1.292, 12.717], [9.094, 9.363, 18.545], [2.625, 7.677, 20.475], [7.142, 7.853, 16.594], [3.74, 2.429, 20.754], [6.404, 0.676, 21.861], [-0.141, 2.428, 22.243], [8.992, 2.428, 20.767], [1.154, 4.175, 21.865], [6.76, 0.856, 13.948], [6.426, 2.261, 18.267], [7.873, 7.68, 20.47], [5.104, 5.928, 22.232], [1.154, 7.677, 21.866], [5.151, 7.675, 20.273], [-0.097, 7.68, 20.281], [1.63, 7.244, 17.164], [2.624, 0.68, 20.468], [1.693, 9.708, 15.568], [1.0, 2.125, 17.725], [1.158, 0.676, 21.866], [9.374, 0.753, 16.498], [5.614, 7.805, 18.196], [9.06, 2.546, 18.616], [7.613, 2.613, 14.344], [-0.946, 5.929, 18.331], [-0.144, 5.931, 22.233], [3.332, 6.138, 14.878], [7.546, 5.93, 22.284], [3.737, 5.926, 20.757], [3.099, 5.989, 16.911], [5.108, 2.43, 22.228], [2.027, 2.148, 15.142], [6.537, 5.994, 18.314], [7.422, 4.455, 13.498], [1.168, 9.499, 18.348], [7.876, 0.677, 20.475], [-0.098, 0.676, 20.286], [5.151, 0.676, 20.275], [5.171, 0.642, 18.116], [8.988, 5.93, 20.76], [-0.902, 3.571, 16.263], [7.649, 5.954, 16.623], [2.737, 9.118, 17.298], [7.808, 9.65, 13.758], [10.39, 9.738, 13.755], [6.56, 9.67, 18.231], [3.448, 3.908, 14.209], [-0.004, 0.552, 18.341], [-0.652, 8.442, 16.09], [3.694, 9.187, 9.005], [4.851, 8.684, 12.059], [7.046, 5.879, 14.645], [0.192, 1.99, 15.804], [5.646, 7.663, 14.663]]}, "run_times": ["melt and quench of 2 cells with the learned potential PET-MAD, 64 runs (158 atoms): 2,712 to 5,168 s each on 4 vCPUs (AMD EPYC, Intel Xeon).", "r²SCAN relaxation, 124 runs (158 atoms): 103 to 993 s each on 16 vCPUs (AMD EPYC, Intel Xeon).", "HSE06 single point, 3 runs (158 atoms): 887 to 1,082 s each on 16 vCPUs (Intel Xeon)."]}